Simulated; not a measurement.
{"formula": "MgNiP2O7", "space_group": "C2", "property": "electronic permittivity and Born charges", "method": {"name": "HSE06 perturbation theory, with the ions held, on the structure from r²SCAN+U (U = 2.4 eV on Ni), in its magnetic order", "program": "dft", "known_error": "In our tests of HSE06 on 15 magnetic insulators, beside four in which it gave no value or didn't finish, the electronic permittivity was typically 6% from the measured one, and no crystal's mean error was much over 10%, except in two compounds of Eu, whose values were 20 and 51% too high."}, "notes": ["The indices and the reflectance, at normal incidence, hold well below the gap and above the vibrations, and the polarisability is by Clausius and Mossotti's relation. A single permittivity is a mean over directions, and the single index and the reflectance follow from the mean electronic permittivity. The principal indices are listed lowest first, and the birefringence is their spread.", "Tensors have x along a and y in the plane of a and b, and a Born tensor is that of the atom at its site's listed position, with a row for each direction of the field. An element's sites are numbered in the structure's order.", "The structure's stability wasn't tested in HSE06.", "The remaining notes are on the crystal's structure and ground state.", "In our tests on oxides of divalent Mn or Ni, the gap in r²SCAN with a U was mostly too narrow, by up to 1.8 eV.", "r²SCAN+U can choose the wrong magnetic order, or give one to a crystal that really has none."], "values": {"electronic_permittivity": 2.84, "refractive_index": 1.69, "principal_refractive_indices": [1.678, 1.68, 1.7], "birefringence": 0.022, "reflectance_below_the_gap": 0.065, "electronic_polarisability_Å3_per_formula_unit": 10.6, "electronic_permittivity_tensor": [[2.89, 0, 0], [0, 2.81, 0], [0, 0, 2.82]], "born_charges_e": [{"site": "Mg", "mean": 2.26, "tensor": [[2.27, 0, 0.03], [0, 2.31, 0], [0.04, 0, 2.18]]}, {"site": "Ni", "mean": 2.3, "tensor": [[2.32, 0, 0.05], [0, 2.34, 0], [0.06, 0, 2.25]]}, {"site": "P", "mean": 3.91, "tensor": [[4.31, 0.14, -0.13], [0.03, 3.59, 0.2], [-0.17, -0.04, 3.83]]}, {"site": "O1", "mean": -2.04, "tensor": [[-3.92, 0, 0.83], [0, -0.97, 0], [0.79, 0, -1.23]]}, {"site": "O2", "mean": -1.76, "tensor": [[-1.62, 0.05, -0.59], [0.09, -1.39, 0.2], [-0.49, 0.09, -2.26]]}, {"site": "O3", "mean": -1.71, "tensor": [[-1.42, -0.12, -0.01], [-0.08, -2.12, -0.68], [0.01, -0.69, -1.58]]}, {"site": "O4", "mean": -1.7, "tensor": [[-1.6, -0.24, 0.28], [-0.08, -1.91, 0.53], [0.2, 0.61, -1.59]]}]}, "structure": {"cell": {"a": 6.447, "b": 8.27, "c": 4.492, "beta": 103.3}, "sites": [["Mg", "2a", 0, 0, 0], ["Ni", "2a", 0, 0.3738, 0], ["P", "4c", 0.2197, 0.692, 0.4071], ["O", "2b", 0, 0.709, 0.5], ["O", "4c", 0.12, 0.1868, 0.2853], ["O", "4c", 0.2217, 0.5372, 0.2256], ["O", "4c", 0.2332, 0.8433, 0.2179]], "relaxed_in": "r²SCAN+U (U = 2.4 eV on Ni)", "starting_structure": "a calculated one from the Materials Project"}, "ground_state": {"method": "r²SCAN+U", "program": "dft", "energy_above_hull_meV_per_atom": 7, "magnetic_order": "antiferromagnetic"}, "run_times": {"this_property": ["HSE06 single point (22 atoms, 12 k-points, spin-polarised): 4.4 min on 16 vCPUs (Intel Xeon).", "HSE06 DFPT permittivity and Born charges with their ground state (22 atoms, 12 k-points, spin-polarised): 23 min on 16 vCPUs (AMD EPYC).", "Together these used 7.3 vCPU-hours."]}}